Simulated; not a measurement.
{"title": "Electromigration barriers: the Si vacancy on Mo3Si(211)", "crystal": {"formula": "Mo3Si", "structure": "A15", "space group": "Pm-3n (223)", "r²SCAN conventional cell's edges in Å, and its angles": [4.884, 4.884, 4.884, 90.0, 90.0, 90.0]}, "face": "An ideal cut, bare and relaxed, with no search for a reconstruction or segregation. It has Mo and Si outermost. Of this plane's 3 ideal cuts it's the lowest in r²SCAN, at the exact composition. Those cuts are all between whole layers. A face with only part of its top layer wasn't among them, and can be lower.", "method": "Plane-wave PAW DFT, in a periodic slab of 80 atoms, 8.8 Å thick, with its lowest layers held, about 15 Å of vacuum and a dipole correction, at the perfect crystal's lattice at 0 K, with no spin–orbit coupling or zero-point energy. The learned potential PET-MAD proposed the starting structures, and gives none of the values. Structures and vibrations are r²SCAN's, without spin, with 0.25 eV of Gaussian smearing and k-points about 0.23 Å⁻¹ apart. Energies are single points on an interpolated mesh that is twice as fine, extrapolated from 0.15 eV of smearing to none, each with a search for lower electronic and magnetic states at 0.29 Å⁻¹. PBEsol and RPBE take those structures, scaled to their own volumes of the crystal. The smooth cutoff's middle is 450 eV in r²SCAN and 360 eV in the others. The vibrations of form 2 and form 3 were run separately, in 17 minutes on an H100, and aren't among its listed runs.", "lab_check": "This method missed its lab check. The main method differed from 11 measured barriers of a metal's own adatom, on faces of Al, Cu, Ir, Rh and W, by 22% on average (9 too high), and gave no value for 1 more. Our limit for passing is 20%. Vacancies, formation energies and compounds' faces are unchecked.", "our_tests": "In r²SCAN, on pure metals, larger slabs moved 47 defects' easiest barriers on average by 5% of their mean size (0.29 eV at most, and 8 by over 10%), their formation energies by 10% (0.22 eV, and 22), and 39 activation energies by 4% (0.28 eV, and 7). Denser k-points moved barriers and activation energies by under 1% on average, and δD's prefactor by up to twofold. Compounds' faces weren't tested so. A search can miss a lower form or route. ", "about": "As this defect travels it carries 1 Si atom the other way. A migration barrier is the highest saddle of the lowest route found on which the defect advances without end, over the lowest form that has the same atoms, which needn't lie on that route. How much it carries depends on its number too, so the activation energy adds its formation energy, with atoms taken from or given to the bulk. That is an effective energy at 300 °C, with the chemical potentials that the bulk's single defects set at the exact composition. δD is its number per area in equilibrium, with its vibrations' entropy, times its diffusion coefficient and an atom's volume, on a terrace with no steps or thermal expansion. Neither δD nor the activation energy is given where it forms for under 0.15 eV in this slab, since a face with so cheap a defect wouldn't stay as it was cut. Rates are from classical harmonic transition-state theory, with the forms in equilibrium with each other, and are poor for barriers under about 0.15 eV. All methods use r²SCAN's vibrations of all the free atoms, in which any mode under 0.8 THz counts as that, but for a saddle's unstable one. Diffusion is that of a walk on the listed hops. A hop with no prefactor of its own takes that of r²SCAN's limiting one, and a form with no vibrations of its own takes the entropy of r²SCAN's lowest. The walk's count of parallel paths can be threefold off. The temperatures stand for a working chip, an accelerated test and the hottest step in making its wiring, at zero pressure. The current's force isn't calculated here. Lengths are in Å, volumes in Å³, charges in e and moments in μB. Bader charges are rough, and are left out where the program found their basins unstable.", "search": {"about": "The potential tried hops of near atoms of either element into an empty site, and of two in a chain where one alone fell back. The defect had to stay within about 5 Å across, with at most three further misplaced atoms or empty sites, and no deeper than 1.6 Å. That width left out its displaced neighbours. A second search, from another seed, went on from the first. It sought no saddle over 7 eV. r²SCAN screened the likely hops by single points, and refined the lowest routes by climbing-image elastic bands.", "on the potential": {"forms": 22, "elastic bands": 126}, "in r²SCAN": {"single points": 9, "relaxations": 3, "elastic bands": 1}}, "supercell": [[6.9069, -8.4592, 0.0], [6.9069, 8.4592, 0.0], [0.0, 0.0, 24.0]], "top layers of the clean face, in r²SCAN": {"Si": {"mean Bader charge": -0.69}, "Mo": {"mean Bader charge": 0.15}}, "forms, with energies over each method's lowest": [{"form": 1, "energy, eV": {"r²SCAN": 0.0, "PBEsol": 0.0, "RPBE": 0.0}, "in r²SCAN": {"parts": [{"part": "Si vacancy", "site's depth under the top": 0.3, "neighbours": {"Mo": "1 at 2.58, 1 at 2.64, 1 at 2.67, 2 at 2.72, 1 at 2.80, 1 at 2.85, 1 at 3.01"}, "neighbours in the perfect cell": {"Mo": "1 at 2.65, 1 at 2.67, 2 at 2.69, 1 at 2.71, 1 at 2.75, 1 at 2.78, 1 at 2.84"}, "neighbours' mean Bader charges": {"Mo": 0.1}}], "structure": {"elements, in order": "Si8Mo24Si11Mo36", "positions": [[6.9069, -7.0493, 6.9985], [6.9069, -2.8197, 6.9985], [3.4535, 4.2296, 8.9923], [3.4535, 0.0, 8.9923], [6.9069, 1.4099, 6.9985], [6.9069, 5.6395, 6.9985], [3.4535, -4.2296, 8.9923], [10.3604, 0.0, 8.9923], [2.5901, 0.7049, 6.5], [4.3168, 4.9345, 6.5], [12.0871, -0.7049, 6.9985], [8.6336, -4.9345, 6.9985], [9.497, -2.1148, 7.4969], [4.3168, 2.1148, 7.4969], [6.0435, 3.5247, 8.4939], [7.7703, -0.7049, 8.4939], [1.7267, 2.1148, 8.9923], [5.1802, 6.3444, 8.9923], [6.0435, 0.7049, 9.4908], [7.7703, -3.5247, 9.4908], [9.497, 0.7049, 6.5], [4.3168, -3.5247, 6.5], [5.1802, -0.7049, 6.9985], [8.6336, 3.5247, 6.9985], [2.5901, -2.1148, 7.4969], [11.2237, 2.1148, 7.4969], [6.0435, -4.9345, 8.4939], [0.8634, -0.7049, 8.4939], [8.6336, 2.1148, 8.9923], [5.1802, -2.1148, 8.9923], [12.9504, 0.7049, 9.4908], [7.7703, 4.9345, 9.4908], [6.8945, -1.4504, 10.9843], [6.9203, -5.6328, 10.9842], [3.475, 1.415, 12.9372], [10.3551, -2.8177, 12.9464], [13.7571, -0.0426, 14.9353], [6.8941, 7.042, 10.9791], [6.9237, 2.8169, 10.9777], [10.3816, 1.4183, 12.9174], [3.4327, -2.8076, 12.9337], [7.0068, 4.1809, 14.9173], [6.8093, -0.0761, 14.9408], [9.4913, -2.1003, 10.4793], [4.3128, 2.1389, 10.4699], [5.1726, 4.9173, 10.9871], [1.7383, 0.6868, 10.9944], [9.4837, -4.9218, 11.5039], [11.2311, -0.7041, 11.498], [6.0925, 0.7228, 12.443], [7.718, -3.5346, 12.5677], [8.5871, -0.7525, 12.9877], [5.2304, 3.4632, 12.9962], [5.9804, 6.3479, 13.4889], [7.8502, -6.3371, 13.4586], [9.6907, -4.8453, 14.4308], [11.0755, -0.6025, 14.4348], [5.1529, 2.0244, 14.9479], [8.7018, -2.1545, 14.9028], [2.4297, 0.8731, 15.2478], [4.5052, 5.0113, 15.2494], [2.5889, -2.0995, 10.4701], [11.2302, 2.1248, 10.473], [5.1713, -3.5688, 11.014], [8.6356, 0.6856, 10.9795], [9.5028, 3.5254, 11.5027], [4.3229, -0.7016, 11.4893], [13.0154, 0.7158, 12.4549], [7.7296, 4.9464, 12.4488], [1.684, -0.769, 13.0084], [5.2577, -4.9894, 13.0713], [5.9555, -2.0723, 13.4503], [7.8412, 2.1087, 13.4872], [9.6467, 3.6385, 14.4431], [4.1717, -0.5868, 14.4493], [11.9395, 1.8953, 14.9619], [8.7228, 6.2485, 14.9526], [9.2922, 0.8162, 15.2319], [4.4363, -3.4112, 15.2255]]}}}, {"form": 2, "energy, eV": {"r²SCAN": 0.2, "PBEsol": 0.05, "RPBE": 0.11}, "in r²SCAN": {"parts": [{"part": "Mo vacancy", "site's depth under the top": 0.0}, {"part": "Mo on Si's site", "site's depth under the top": 0.3}], "the parts' distances from each other, from an antisite's lattice site": [4.1], "its vibrations' entropy over form 1's, in k": 1.7, "its share of these defects at 300 °C": 0.08}}, {"form": 3, "energy, eV": {"r²SCAN": 0.24, "PBEsol": 0.07, "RPBE": 0.14}, "in r²SCAN": {"parts": [{"part": "Mo vacancy", "site's depth under the top": 0.0}, {"part": "Mo on Si's site", "site's depth under the top": 0.3}], "the parts' distances from each other, from an antisite's lattice site": [4.5], "its vibrations' entropy over form 1's, in k": 2.4, "its share of these defects at 300 °C": 0.07}}], "hops, with energies likewise": [{"hop": 1, "from form": 1, "to form": 1, "moves": ["Si goes 4.2 Å, from Si's site to Si's site"], "saddle, eV": {"r²SCAN": 2.04, "PBEsol": 2.12, "RPBE": 1.9}, "r²SCAN Vineyard prefactor from form 1, THz": 26.0}], "directions": {"along [01-1]": "The search found no route that advances without end.", "across [01-1]": {"the hops in one period of r²SCAN's route, each in some orientation and sense": [1, 1], "limiting hop": {"r²SCAN": 1, "PBEsol": 1, "RPBE": 1}, "migration barrier, eV": {"r²SCAN": 2.04, "PBEsol": 2.12, "RPBE": 1.9, "spread": "0.22 eV, or 11% of their mean size"}, "activation energy, with its formation, eV": {"r²SCAN": 4.4, "PBEsol": 4.47, "RPBE": 4.09, "spread": "0.38 eV, or 9% of their mean size"}, "rates": {"r²SCAN unstable mode, i THz": 3.3, "r²SCAN Vineyard prefactor from form 1, in the fixed cell, THz": 26.0, "log10 of the passages over one such saddle each way, per second, over the number of defects in the lowest form": {"100 °C": {"r²SCAN": -14.1, "PBEsol": -15.2, "RPBE": -12.2, "spread": 3.0}, "300 °C": {"r²SCAN": -4.5, "PBEsol": -5.2, "RPBE": -3.3, "spread": 1.9}, "400 °C": {"r²SCAN": -1.9, "PBEsol": -2.4, "RPBE": -0.8, "spread": 1.6}}}, "log10 of the defect's own diffusion coefficient at 300 °C, in cm²/s": {"r²SCAN": -19.4, "PBEsol": -20.7, "RPBE": -18.4}, "log10 of δD, in cm³/s": {"100 °C": {"r²SCAN": -68.2, "PBEsol": -69.1, "RPBE": -64.0, "spread": 5.1}, "300 °C": {"r²SCAN": -47.4, "PBEsol": -48.0, "RPBE": -44.7, "spread": 3.3}, "400 °C": {"r²SCAN": -41.7, "PBEsol": -42.2, "RPBE": -39.4, "spread": 2.8}}, "limiting saddle, in r²SCAN": {"moving atoms": [{"element": "Si", "off the straight line": 1.01, "neighbours": {"Mo": "1 at 2.43, 1 at 2.47, 1 at 2.55"}, "Bader charge": -0.39}], "structure": {"elements, in order": "Si8Mo24Si11Mo36", "positions": [[6.9069, -7.0493, 6.9985], [6.9069, -2.8197, 6.9985], [3.4535, 4.2296, 8.9923], [3.4535, 0.0, 8.9923], [6.9069, 1.4099, 6.9985], [6.9069, 5.6395, 6.9985], [3.4535, -4.2296, 8.9923], [10.3604, 0.0, 8.9923], [2.5901, 0.7049, 6.5], [4.3168, 4.9345, 6.5], [12.0871, -0.7049, 6.9985], [8.6336, -4.9345, 6.9985], [9.497, -2.1148, 7.4969], [4.3168, 2.1148, 7.4969], [6.0435, 3.5247, 8.4939], [7.7703, -0.7049, 8.4939], [1.7267, 2.1148, 8.9923], [5.1802, 6.3444, 8.9923], [6.0435, 0.7049, 9.4908], [7.7703, -3.5247, 9.4908], [9.497, 0.7049, 6.5], [4.3168, -3.5247, 6.5], [5.1802, -0.7049, 6.9985], [8.6336, 3.5247, 6.9985], [2.5901, -2.1148, 7.4969], [11.2237, 2.1148, 7.4969], [6.0435, -4.9345, 8.4939], [0.8634, -0.7049, 8.4939], [8.6336, 2.1148, 8.9923], [5.1802, -2.1148, 8.9923], [12.9504, 0.7049, 9.4908], [7.7703, 4.9345, 9.4908], [6.8961, -1.4323, 10.9773], [6.9143, -5.6311, 10.983], [3.4581, 1.3997, 12.9386], [10.3651, -2.822, 12.9009], [13.7237, -0.0031, 14.9171], [6.8934, 7.0504, 10.9736], [6.9224, 2.7858, 10.9754], [10.3782, 1.421, 12.8994], [3.4459, -2.7951, 12.9352], [7.0062, 4.1493, 14.9348], [6.5567, -2.6248, 15.8838], [9.4934, -2.1046, 10.4703], [4.3201, 2.1369, 10.4751], [5.1831, 4.9137, 10.972], [1.7334, 0.6827, 10.9957], [9.4856, -4.9284, 11.4987], [11.2267, -0.6989, 11.4925], [6.0878, 0.6898, 12.5334], [7.72, -3.5293, 12.5383], [8.5748, -0.7418, 13.0347], [5.23, 3.47, 12.9776], [5.9849, 6.35, 13.4649], [7.8456, -6.3147, 13.4462], [9.7038, -4.8614, 14.4261], [11.0907, -0.6053, 14.4187], [5.1479, 2.0536, 14.8857], [8.8085, -2.279, 14.9409], [2.389, 0.8255, 15.2463], [4.5418, 5.0251, 15.225], [2.5919, -2.0955, 10.47], [11.2309, 2.1356, 10.4758], [5.1716, -3.5628, 11.0269], [8.6354, 0.663, 10.9957], [9.4948, 3.5366, 11.4858], [4.3269, -0.6882, 11.4892], [13.0008, 0.7347, 12.4542], [7.7279, 4.951, 12.4424], [1.664, -0.7611, 13.0133], [5.2413, -4.9748, 13.0941], [6.0048, -2.0651, 13.4536], [7.8416, 2.1503, 13.4447], [9.5976, 3.6002, 14.414], [4.1165, -0.6064, 14.4595], [11.8473, 1.9041, 14.9847], [8.6842, 6.2069, 14.9649], [9.2766, 0.699, 15.1924], [4.2796, -3.2803, 15.3382]]}}}}, "for reference, copper's vacancy on (111), calculated alike": {"migration barrier, eV": {"r²SCAN": 0.74, "PBEsol": 0.75, "RPBE": 0.63}, "activation energy, with its formation, eV": {"r²SCAN": 1.61, "PBEsol": 1.68, "RPBE": 1.35}}, "doubts": ["Some of these results are doubtful; see the notes after them."], "notes_on_the_results": {"doubts": ["In r²SCAN the Si adatom on (211) forms for under 0.15 eV, so in equilibrium this face wouldn't stay as it was cut."]}, "run_times": ["r²SCAN relaxation of the crystal, and its stresses in each functional, in the DFT code (8 atoms): 29 s on 16 vCPUs (AMD EPYC).", "r²SCAN relaxation of the clean face in the DFT code (40 atoms): 41 s on 16 vCPUs (AMD EPYC).", "r²SCAN relaxation, 4 runs (79 to 80 atoms): 15 to 20 s each on one H100.", "r²SCAN single point, with a search for lower electronic states, in the DFT code, 5 runs (79 to 80 atoms): 38 to 55 s each on one H100.", "PBEsol single point, with a search for lower electronic states, in the DFT code (80 atoms): 177 s on 16 vCPUs (AMD EPYC).", "RPBE single point, with a search for lower electronic states, in the DFT code (80 atoms): 181 s on 16 vCPUs (AMD EPYC).", "r²SCAN vibrations in the DFT code (80 atoms): 3,057 s on 16 vCPUs (AMD EPYC).", "search for forms and paths on a learned potential, 2 runs (79 atoms): 730 to 873 s each on 16 vCPUs (AMD EPYC, Intel Xeon).", "r²SCAN single points on proposed structures in the DFT code, 2 runs (79 atoms): 13 to 18 s each on one H100.", "r²SCAN climbing-image elastic band in the DFT code (79 atoms): 52 s on one H100.", "PBEsol single point, with a search for lower electronic states, in the DFT code, 4 runs (79 atoms): 15 to 23 s each on one H100.", "RPBE single point, with a search for lower electronic states, in the DFT code, 4 runs (79 atoms): 17 to 18 s each on one H100.", "r²SCAN vibrations, for some of the atoms, in the DFT code, 6 runs (79 atoms): 158 to 182 s each on one H100."]}